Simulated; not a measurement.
{"formula": "C4H12N2O10Se2V2", "space_group": "P2_1/c", "property": "effective masses", "method": {"name": "r²SCAN+rVV10 without spin–orbit coupling or phonons, as the bare bands' conductivity masses, averaged over each edge's carriers at 300 K", "program": "The DFT code and BoltzTraP2 26.3.1"}, "notes": ["The layers lie in the bc plane.", "A carrier's mass is the harmonic mean over directions.", "The distance to the next band is the least at one k-point, among the states within 0.1 eV of the edge.", "Values are capped at 50 mₑ. A heavier mass is only rough, and the interpolation's noise can make it far too light.", "Coordinates of k are in the reciprocal axes of the conventional cell.", "The remaining notes are on the crystal's structure and ground state.", "The gap in r²SCAN+rVV10 is typically 20 to 30% too narrow, by our tests."], "caution": "Some of these results are doubtful; see the notes after them.", "structure": {"cell": {"a": 10.071, "b": 6.117, "c": 10.606, "beta": 116.2}, "sites": [["N", "4e", 0.1514, 0.0391, 0.0346], ["H", "4e", 0.0016, 0.1389, 0.8337], ["H", "4e", 0.0365, 0.1898, 0.5565], ["H", "4e", 0.1035, 0.6008, 0.3389], ["H", "4e", 0.1625, 0.1857, 0.2173], ["H", "4e", 0.2062, 0.6006, 0.5896], ["H", "4e", 0.2367, 0.1375, 0.0374], ["V", "4e", 0.3497, 0.5264, 0.9875], ["C", "4e", 0.044, 0.5154, 0.3881], ["C", "4e", 0.0787, 0.1553, 0.1106], ["O", "4e", 0.1723, 0.014, 0.4166], ["O", "4e", 0.3385, 0.693, 0.1648], ["O", "4e", 0.3568, 0.6745, 0.4243], ["O", "4e", 0.4034, 0.2244, 0.6159], ["O", "4e", 0.4106, 0.0876, 0.3804], ["Se", "4e", 0.4483, 0.5955, 0.327]], "relaxed_in": "r²SCAN+rVV10", "starting_structure": "a measured one from the Crystallography Open Database"}, "values": {"electron_mass_mₑ": 15, "electron_masses_by_direction_mₑ": {"along b": 7.0, "along c": 16, "normal to the bc plane": "over 50"}, "electron_mass_within_layers_mₑ": 9.8, "electron_density_of_states_mass_mₑ": 16, "effective_density_of_conduction_states_at_300_K_per_cm3": 1.6e+21, "conduction_bottom_at": "near k = (0, 0.18, 0)", "distance_to_the_next_conduction_band_eV": 0.0, "hole_mass_mₑ": 3.7, "hole_masses_by_direction_mₑ": {"along b": 1.7, "along c": 4.5, "normal to the bc plane": "over 50"}, "hole_mass_within_layers_mₑ": 2.5, "hole_density_of_states_mass_mₑ": 7.2, "effective_density_of_valence_states_at_300_K_per_cm3": 4.8e+20, "valence_top_at": "near k = (0.47, 0.45, −0.03)", "distance_to_the_next_valence_band_eV": 0.0}, "ground_state": {"method": "r²SCAN+rVV10", "program": "dft", "energy_above_hull_meV_per_atom": 232, "magnetic_order": "none"}, "notes_on_the_results": {"notes": ["Electrons, whose edge lies at a point near k = (0, 0.18, 0): 6.95 mₑ along b, 16.5 along c and 2000 normal to the bc plane, with a harmonic mean of 14.6. Within the layers the mass runs from 6.95 mₑ along b to 16.5 along c, with a harmonic mean of 9.79. Their density-of-states mass, with all bands and valleys, is 16.2 mₑ. At the edge's own wavevector, the next band lies 0.08 eV higher. Among the states within 0.1 eV of the edge, that vertical distance falls to zero.", "Holes, whose edge lies at a point near k = (0.47, 0.45, −0.03): 1.69 mₑ along b, 4.47 along c and 200 normal to the bc plane, with a harmonic mean of 3.65. Within the layers the mass runs from 1.69 mₑ along b to 4.47 along c, with a harmonic mean of 2.45. Their density-of-states mass, with all bands and valleys, is 7.16 mₑ. At the edge's own wavevector, the next band lies 0.03 eV lower. Among the states within 0.1 eV of the edge, that vertical distance falls to zero."], "on_the_method": {"known_error": "We have no test on bands as narrow as its electrons' and holes', whose masses depend strongly on the functional, and whose real carriers often hop as small polarons."}}, "run_times": {"this_property": ["r²SCAN+rVV10 single point with band energies, 6 runs (64 atoms, 24 k-points): from 25 s (bands at 2 k-points) to 3.2 min (bands at 320 k-points) on 16 vCPUs (Intel Xeon), summing to 10 min.", "BoltzTraP2, band interpolation and Boltzmann transport (64 atoms, 10 bands, 369 irreducible k-points): 5 s on 4 vCPUs (AMD EPYC).", "Together these used 2.7 vCPU-hours."]}}